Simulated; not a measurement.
{"formula": "K2AcPuSe4", "space_group": "P2/m", "property": "electric field gradients and quadrupole couplings", "method": {"name": "r²SCAN+rVV10", "program": "dft", "known_error": "In our tests on 74 crystals, none a known magnet or with a U, 83 quadrupole couplings lay typically 10% from the measured ones, but small ones can be far off, and in four salts with nearly degenerate d orbitals Fe's Mössbauer splittings were mostly 1.6 to 3 times too large."}, "notes": ["The gradients are for atoms at rest. Vzz is the tensor's principal value of largest size. A coupling is the size of eQVzz/h, for the isotope's tabulated quadrupole moment Q (Stone, IAEA, INDC(NDS)-0833, 2021). A site's number counts its element's sites in the structure's order.", "Spin–orbit coupling is left out, which can move the gradients at and beside Pu. In our tests it moved some heavy elements' by next to nothing, and Bi's in Bi₂Se₃ by over half.", "We haven't compared a gradient at Ac with measurement, so the known error doesn't cover it.", "The gradients are those of the magnetic state, whose order, uneven filling of the orbitals or slight distortion can give a site a gradient or an asymmetry that the structure's symmetry forbids. Where it makes a site's atoms differ, the largest is given. An NQR line leaves out the hyperfine field of that order, which would split it.", "The remaining notes are on the crystal's structure and ground state.", "A partly filled 5f shell has several states in r²SCAN, and a calculation can end in one that is up to 0.1 eV per atom above the lowest, with another gap and another ranking of the magnetic orders.", "r²SCAN puts the filled 5f levels of plutonium too high and the empty ones too low, so the real gap may be much wider than r²SCAN's.", "With spin–orbit coupling a gap in r²SCAN+rVV10 is usually too narrow, so it needn't be nearer the real one than the gap without.", "r²SCAN+rVV10 can choose the wrong magnetic order, or give one to a crystal that really has none."], "caution": "The crystal's structure or ground state is in some doubt; see the notes after the results.", "structure": {"cell": {"a": 7.646, "b": 4.444, "c": 7.967, "beta": 108.78}, "sites": [["K", "1a", 0, 0, 0], ["K", "1e", 0.5, 0.5, 0], ["Ac", "1f", 0, 0.5, 0.5], ["Pu", "1g", 0.5, 0, 0.5], ["Se", "2m", 0.2526, 0, 0.7199], ["Se", "2n", 0.2754, 0.5, 0.2878]], "relaxed_in": "r²SCAN+rVV10", "starting_structure": "a calculated one from the Alexandria database"}, "values": {"sites": {"K1": {"Vzz_1e21_V_per_m2": -0.71, "asymmetry": 0.41, "Vzz_axis": "at 46° to its shortest bond (to Se)", "isotope": "39K", "quadrupole_coupling_size_MHz": 1.04, "highest_NQR_line_MHz": 0.534}, "K2": {"Vzz_1e21_V_per_m2": -1.0, "asymmetry": 0.43, "Vzz_axis": "at 43° to its shortest bond (to Se)", "isotope": "39K", "quadrupole_coupling_size_MHz": 1.46, "highest_NQR_line_MHz": 0.751}, "Ac": {"Vzz_1e21_V_per_m2": 11.6, "asymmetry": 0.45}, "Pu": {"Vzz_1e21_V_per_m2": null}, "Se1": {"Vzz_1e21_V_per_m2": 3.85, "asymmetry": 0.45}, "Se2": {"Vzz_1e21_V_per_m2": -3.05, "asymmetry": 0.34}}}, "ground_state": {"method": "r²SCAN+rVV10", "program": "dft", "energy_above_hull_meV_per_atom": 12, "magnetic_order": "ferromagnetic", "kind_of_order_is_decided_in_this_method": false}, "notes_on_the_results": {"notes": ["In 10²¹ V/m², Vzz comes out as +13.9 (asymmetry 0.15) at Pu. That isn't given as a value, since the f shell may be partly filled, and this calculation can't be relied on for which of its orbitals are filled.", "The remaining notes are on the crystal's structure and ground state.", "The ground state's moments on plutonium are the spins alone, without the orbital moments that spin–orbit coupling brings. The real moments on plutonium, and their order, may be quite different, or they may vanish.", "The magnetic order is undecided, since the lowest states are too close to rank with confidence."]}, "run_times": {"this_property": ["r²SCAN+rVV10 single point with electric field gradients (8 atoms, 192 k-points, spin-polarised): 89 s on 16 vCPUs (Intel Xeon)."]}}